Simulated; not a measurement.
{"formula": "LaCuZnP2", "space_group": "P3m1", "property": "lattice thermal conductivity", "of": {"temperature_K": 600}, "method": {"name": "the phonons' Boltzmann equation with three-phonon, four-phonon and isotope scattering, and wave-like tunnelling between branches, on forces from r²SCAN", "program": "The DFT code, phono3py 4.13 and FourPhonon 1.3, with our own scripts for the force constants", "known_error": "In our test of r²SCAN near 300 K on 7 crystals with such strongly damped phonons, it was typically a factor of 1.4 from the measured value, and mostly too low."}, "notes": ["The crystal is taken as perfectly ordered, and any mixing of its elements on one kind of site, as in a solid solution, would usually lower the conductivity, and greatly if their masses differ widely.", "The conductivity is a mean over directions, for the perfect lattice as it is at 0 K, whether or not that survives to this temperature.", "The force constants were fitted to the forces in 166 randomly displaced supercells, with Born charges found by perturbation theory with r²SCAN.", "The strongest bonds set the cubic forces' share, which says little of a loosely held atom.", "The carriers' medians are weighted by the heat that each mode carries, and that of the free path needn't be the product of the other two. These medians follow whichever modes still carry the heat, so more scattering can raise them.", "The carriers' speed along a direction is only its part that way, and the figures that name no direction are of the mean.", "Branches are counted from the lowest at each wavevector.", "The phonons' mesh has 2,601 wavevectors, and a listed mode's share of the heat is that of all its equivalent wavevectors together. The modes nearest Γ also stand for the longer waves that the mesh misses, so their shares, and those of the lowest frequencies, depend on the mesh. The four-phonon rates are sampled at random, so the lifetime and share of a mode that is scattered mostly that way can be far off.", "Tunnelling between branches is in the conductivity, and is left out of the shares of the heat and of the medians.", "An element's sites are numbered in the order in which the structure lists them.", "Wavevectors q are in the reciprocal axes of the conventional cell."], "caution": "Some of these results are doubtful; see the notes after them.", "structure": {"cell": {"a": 4.055, "c": 6.789}, "sites": [["La", "1a", 0, 0, 0], ["Cu", "1b", "1/3", "2/3", 0.349], ["Zn", "1c", "2/3", "1/3", 0.6084], ["P", "1b", "1/3", "2/3", 0.7153], ["P", "1c", "2/3", "1/3", 0.2556]], "relaxed_in": "r²SCAN", "starting_structure": "a calculated one from the Alexandria database"}, "values": {"conductivity_W_per_m_K": 2.3, "conductivity_by_axis_W_per_m_K": {"a": 2.8, "b": 2.8, "c": 1.3}, "isotopically_pure_conductivity_W_per_m_K": 2.3, "conductivity_in_100_nm_grains_W_per_m_K": 1.9, "conductivity_by_axis_within_one_100_nm_grain_W_per_m_K": {"a": 2.3, "b": 2.3, "c": 1.1}, "frequency_below_which_heat_is_carried_in_100_nm_grains_cm-1": {"50%": 63, "90%": 108}, "percent_of_heat_by_the_lowest_three_branches_in_100_nm_grains": 83, "lattice_thermal_diffusivity_mm2_per_s": 1.1, "isochoric_heat_capacity_MJ_per_m3_K": 2.1, "heat_carriers": {"median_free_path_nm": 14, "median_speed_km_per_s": 2.5, "median_lifetime_ps": 5.2, "percent_of_heat_capacity_that_carries_half_the_heat": 1.6}, "heat_carriers_along_the_best_direction": {"median_speed_km_per_s": 1.9, "median_lifetime_ps": 5.0, "percent_of_heat_capacity_that_carries_half_the_heat": 1.1}, "heat_carriers_along_the_worst_direction": {"median_speed_km_per_s": 1.9, "median_lifetime_ps": 6.4, "percent_of_heat_capacity_that_carries_half_the_heat": 0.32}, "frequency_below_which_heat_is_carried_cm-1": {"50%": 59, "90%": 100}, "percent_of_heat_by_frequency_cm-1": {"0 to 20": 6, "20 to 40": 24, "40 to 60": 21, "60 to 80": 23, "80 to 100": 16, "100 to 120": 3, "120 to 140": 2, "140 to 160": 2, "over 160": 3}, "percent_of_heat_by_branch": {"1": 29, "2": 33, "3": 24, "4": 4, "5": 3, "6": 0, "7 to 15": 7}, "modes_that_carry_the_most_heat": [{"branch": 3, "at": "q = (1/17, 0, 0)", "equivalent_wavevectors": 6, "frequency_cm-1": 30, "speed_km_per_s": 5.3, "lifetime_ps": 17, "percent_of_heat": 3.9}, {"branch": 3, "at": "q = (0, 0, 1/9)", "equivalent_wavevectors": 2, "frequency_cm-1": 30, "speed_km_per_s": 5.5, "lifetime_ps": 24, "percent_of_heat": 2.1}, {"branch": 2, "at": "q = (1/17, 0, 0)", "equivalent_wavevectors": 6, "frequency_cm-1": 19, "speed_km_per_s": 3.3, "lifetime_ps": 23, "percent_of_heat": 2.1}, {"branch": 1, "at": "q = (1/17, 0, 0)", "equivalent_wavevectors": 6, "frequency_cm-1": 12, "speed_km_per_s": 2.4, "lifetime_ps": 41, "percent_of_heat": 1.9}, {"branch": 3, "at": "q = (1/17, 1/17, 1/9)", "equivalent_wavevectors": 12, "frequency_cm-1": 54, "speed_km_per_s": 4.6, "lifetime_ps": 7.1, "percent_of_heat": 1.8}, {"branch": 3, "at": "q = (1/17, 0, 1/9)", "equivalent_wavevectors": 6, "frequency_cm-1": 38, "speed_km_per_s": 4.5, "lifetime_ps": 11, "percent_of_heat": 1.6}, {"branch": 3, "at": "q = (0, 1/17, 1/9)", "equivalent_wavevectors": 6, "frequency_cm-1": 36, "speed_km_per_s": 4.4, "lifetime_ps": 11, "percent_of_heat": 1.6}, {"branch": 3, "at": "q = (1/17, 1/17, 0)", "equivalent_wavevectors": 6, "frequency_cm-1": 51, "speed_km_per_s": 5.0, "lifetime_ps": 9.8, "percent_of_heat": 1.5}], "heat_capacity_weighted_anharmonic_linewidth_percent_of_frequency": 4.4, "that_linewidth_without_four_phonon_scattering_percent": 2.5, "cubic_forces_at_classical_thermal_displacements_percent_of_harmonic": 29, "four_phonon_percent_of_heat_carrying_phonons_scattering": 36, "tunnelling_percent_of_conductivity": 6}, "ground_state": {"method": "r²SCAN", "program": "dft", "energy_above_hull_meV_per_atom": 0, "magnetic_order": "none"}, "notes_on_the_results": {"notes": ["The conductivity would be 79% higher without four-phonon scattering, and 1% lower in the relaxation-time approximation. The rise without four-phonon scattering is more than those collisions' share suggests, partly since it rests on modes with little other scattering, which are sampled coarsely.", "Our own correction for the longest sound waves, which phono3py's mesh samples poorly, gives 8% of the conductivity.", "The grains' walls are taken to scatter every phonon. The conductivity in grains includes 0.14 W/(m K) of tunnelling, which was calculated again with the walls' scattering added to the modes' widths. The values by axis within one grain include tunnelling.", "Tunnelling isn't calculated again for the mean values without four-phonon scattering and with one isotope of each element, but is held at 0.14 W/(m K).", "By the fitted force constants, the lowest optical mode at Γ is 75 cm⁻¹, moving the atoms mostly perpendicular to c, with 48% of its kinetic energy on Zn, 34% on Cu and 17% on P (11% on P1); and the lowest mode of the waves that double the cell, at A, is 25 cm⁻¹, moving the atoms mostly perpendicular to c, with 37% of its kinetic energy on La, 22% on Cu, 21% on Zn and 20% on P (10% on P2). Under 40 cm⁻¹ the fit can be off by tens of cm⁻¹, and can hide a weak instability. A mode can be low because its atoms are heavy, so these shares needn't show which atom is held most loosely.", "At 600 K its phonons are strongly damped. Heat then also shifts their frequencies, which is left out, and can change the value by a third or more.", "A separate calculation of its harmonic spectrum, by frozen waves, found no imaginary mode at its own wavevectors.", "The remaining notes are on the crystal's structure and ground state.", "In r²SCAN, a gap as narrow as this crystal's is often half the real one, or less."]}, "run_times": {"this_property": ["Drawing of randomly displaced supercells: 1 s on 4 vCPUs (Intel Xeon).", "r²SCAN single point, 170 runs: from 10 s (20 atoms, 48 k-points) to 40 s (30 atoms, 100 k-points) on 16 vCPUs (AMD EPYC), summing to 46 min.", "r²SCAN DFPT permittivity and Born charges with their ground state (5 atoms, 288 k-points, further k-points of its own for the field's response): 22 s on 16 vCPUs (AMD EPYC).", "phono3py and FourPhonon, phonon Boltzmann transport with three-phonon scattering and randomly sampled four-phonon processes, after a fit of force constants to given forces (5 atoms, 2,601 three-phonon q-points): 3.1 min on 16 vCPUs (AMD EPYC).", "Together these used 13 vCPU-hours."]}}